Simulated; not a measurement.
{"formula": "BaB2S4", "space_group": "Cc", "property": "vacancy", "of": {"defect": "Ba vacancy", "charge": 0}, "method": {"name": "r²SCAN supercell, relaxed in a fixed cell", "program": "dft", "known_error": "In 25 pure metals the vacancy's energy was 0.3 eV from the measured one on average and up to 1.1 eV off, and five vacancies other than O's in compounds with a gap were 0.2 to 1.1 eV too low; no alloy or metallic compound was checked, and of magnetic compounds only two oxides, whose O vacancies were 0.3 and 0.9 eV too high."}, "notes": ["Only the neutral defect was calculated, though in a crystal with a gap a charged one may cost less.", "The remaining notes are on the crystal's structure and ground state.", "The gap in r²SCAN is typically 20 to 30% too narrow, by our tests."], "values": {"formation_energy_with_its_atom_put_in_its_element_eV": null, "element_as": null, "change_of_net_moment_muB": null}, "structure": {"cell": {"a": 6.744, "b": 15.818, "c": 6.059, "beta": 110.32}, "sites": [["Ba", "4a", 0, 0.1539, 0], ["B", "4a", 0.0714, 0.481, 0.9009], ["B", "4a", 0.312, 0.1331, 0.5866], ["S", "4a", 0.1202, 0.2154, 0.5373], ["S", "4a", 0.2484, 0.4875, 0.7144], ["S", "4a", 0.3165, 0.0497, 0.7935], ["S", "4a", 0.4771, 0.1351, 0.4037]], "relaxed_in": "r²SCAN", "starting_structure": "a measured one from the Crystallography Open Database"}, "ground_state": {"method": "r²SCAN", "program": "dft", "energy_above_hull_meV_per_atom": 0, "magnetic_order": "none"}, "notes_on_the_results": {"notes": ["Its energy isn't settled. One Ba lies 8.0 Å away, about as far as the supercell reaches, yet its bond to one S, which is 6.0 Å from the defect, goes from 3.33 to 3.65 Å. So the distortion may be that of the defect and its copies together, and a lone one's may differ. In a supercell of 70 atoms that repeats every 11.2 Å, the calculation gave 7.79 eV for the vacancy, against bcc Ba (space group Im-3m). A lone vacancy's energy in this crystal may be very different, so nothing here counts as a value. A learned potential (PET-OMat) gave DFT its first guess. Four further starting structures for DFT had a new bond between two of the vacancy's anions. One of those gave the lowest form."]}, "run_times": {"this_property": ["The learned potential PET-OMat, relaxations of a supercell with a vacancy (69 atoms, 1 defect position): 38 s on 16 vCPUs (AMD EPYC).", "r²SCAN relaxation in a fixed cell, 8 runs (9 k-points): from 36 s (69 atoms, 10 steps) to 3.2 min (69 atoms, spin-polarised, 16 steps) on 16 vCPUs (AMD EPYC), summing to 10 min.", "r²SCAN single point, 17 runs (69 atoms): from 25 s (12 k-points) to 62 s (9 k-points, spin-polarised) on 16 vCPUs (AMD EPYC), summing to 12 min.", "r²SCAN single point, 2 runs (14 atoms): 11 s (45 k-points) and 16 s (60 k-points) on 4 vCPUs (AMD EPYC).", "Together these used 6.2 vCPU-hours.", "Its runs, timed or not, include those on the perfect crystal, but not any shared ones behind its element's energy."]}}